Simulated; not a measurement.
{"reaction": "SnH3(OSiMe3) → SnH3 + OSiMe3", "what": "Loss of OSiMe3 from trihydrido(trimethylsiloxo)tin as a radical, in the gas", "ligands": {"OSiMe3": "trimethylsiloxo"}, "about": "Each species is calculated as one uncharged molecule in vacuum, in its lowest form found, whatever its form in a real solid, liquid or vapour. Molecules are chosen to fill series, and some have never been made.", "series": ["Loss of OSiMe3 from MH3(OSiMe3) as a radical, in the gas", "Loss of X from SnH3X as a radical, in the gas", "Loss of OSiMe3 from Sn(OSiMe3)Z3 as a radical, in the gas"], "method": {"program": "The DFT code, in Gaussian basis sets, with all electrons and scalar relativity (X2C).", "structures": "Shapes, conformers and spins were searched with the learned potential OrbMol-v2. The lowest few of each spin were then relaxed in PBE0-D3(BJ), which also gave the harmonic vibrations. That used x2c-TZVPPall on C and H, and the energies' basis on other atoms.", "energies": "Single points on those structures, each with a search for lower electronic states, in x2c-TZVPPall (quadruple zeta from K on) with added diffuse functions, and with no counterpoise correction. Open shells are unrestricted, and so is a singlet where that lowers it. Each species has the spin that is lowest in ωB97M-V, which is the main method. ωB97M(2) is a double hybrid.", "CCSD(T)": "On restricted Hartree–Fock orbitals, in x2c-TZVPPall, plus MP2's change on going to x2c-QZVPPall with added diffuse functions. Hf to Hg instead have cc-pwCVTZ-PP and cc-pwCVQZ-PP, with core potentials. The valence is correlated, with any shells just under it, and the rest is frozen. It isn't extrapolated to a complete basis.", "thermal_terms": "An ideal gas at 1 bar, of rigid rotors with PBE0-D3(BJ)'s unscaled harmonic vibrations. The entropy of modes under about 100 cm⁻¹ is damped by Grimme's formula. Only one conformer counts, so entropies and free energies of floppy molecules are rough. All the methods share these terms, and the spin–orbit shift.", "charges_and_bond_orders": "Intrinsic charges and spin populations come from the DFT code's own form of intrinsic atomic orbitals, and bond orders are Wiberg–Mayer indices in similar orbitals.", "spin_orbit_coupling": "Its shift is that of self-consistent two-component PBE0, in a triple-zeta basis with spin–orbit core potentials on heavy atoms. A light degenerate radical has its first-order lowering instead, and a free F, Cl or Br atom has its hydride's shift plus that lowering (an atom's from the DFT code's built-in PBE atom)."}, "check_against_measurements": "This reaction counts as unchecked, as the check had too few cases like it. On 36 measured main-group bond enthalpies (nearly all to H, halogens or alkyls, and none of them to Ga or In), ωB97M-V is off by a mean of 10 kJ/mol (3.1%), and passes the marks that were set beforehand.", "check_of_the_search": "Of 139 random reactions that were searched again, with 2.5 times the effort and other random starts, 0 of 263 species and 2 of 32 saddles came out over 4 kJ/mol lower. The largest fall in a barrier was 41 kJ/mol (13%). The reaction enthalpies moved by a mean of 0.1 kJ/mol (0.04%). That leaves out 1 whose repeat hadn't ended.", "products_less_reactants": {"enthalpy_at_298_K_kJ_per_mol": {"ωB97M-V": 393.4, "PBE0-D3(BJ)": 378.6, "r²SCAN-D4": 372.3, "ωB97M(2)": 403.2, "CCSD(T)": 404.6}, "agreement": "The 5 values agree on its sign. They span 32 kJ/mol, or 8% of ωB97M-V's.", "its_parts_kJ_per_mol": {"ωB97M-V electronic energy": 405.0, "spin–orbit shift": -1.2, "PBE0-D3(BJ) zero-point energy": -13.2, "heating to 298 K": 2.8}, "PBE0-D3(BJ)_entropy_at_298_K_J_per_mol_K": 155, "ωB97M-V_Gibbs_energy_at_1_bar_kJ_per_mol": {"298 K": 347, "500 K": 313, "700 K": 280}, "D3(BJ)_dispersion's_part_of_PBE0's_value_kJ_per_mol": 10.6}, "the_broken_bond_in_PBE0-D3(BJ)": {"ligand": "OSiMe3", "distances_Å": {"Sn–O": 1.957}, "bond_order": 0.72, "relaxed_force_constant_N_per_m": 325, "ligand's_intrinsic_charge_e": -0.51, "ligand's_Bader_charge_e": -0.67, "electronic_energy_to_part_the_unrelaxed_fragments_kJ_per_mol": 395, "their_relaxation_afterwards_kJ_per_mol": {"the rest": -1, "the ligand": -5}}, "ceilings_on_the_rate": {"method": "A rough ceiling, as no path was searched: the equilibrium constant, times the rate at which the two products would rejoin if every collision of hard spheres 5 Å across did so, and at most kT/h. A barrier to rejoining, a change of spin or the need to line up makes the real rate lower, perhaps by powers of ten. It's the forward rate alone, in the high-pressure limit, so a small molecule at a reactor's pressure can be far slower, and a surface far faster. The rates aren't checked against measurements, and an error of 10 kJ/mol changes one 8-fold at 300 °C. The methods share their entropies, whose error can be tenfold too, and isn't in the spread.", "200 °C": {"log10_of_the_rate_per_s": {"ωB97M-V": -25.4, "PBE0-D3(BJ)": -23.7, "r²SCAN-D4": -23.0, "ωB97M(2)": -26.4, "CCSD(T)": -26.6}, "spread_across_methods_in_powers_of_ten": 3.6, "in_ωB97M-V": {"set_by": "the products' parting", "ΔH_kJ_per_mol": 392, "log10_of_the_prefactor_of_exp(−ΔH/RT)_per_s": 17.9}}, "300 °C": {"log10_of_the_rate_per_s": {"ωB97M-V": -17.8, "PBE0-D3(BJ)": -16.4, "r²SCAN-D4": -15.8, "ωB97M(2)": -18.6, "CCSD(T)": -18.8}, "spread_across_methods_in_powers_of_ten": 2.9, "in_ωB97M-V": {"set_by": "the products' parting", "ΔH_kJ_per_mol": 391, "log10_of_the_prefactor_of_exp(−ΔH/RT)_per_s": 17.9}}, "400 °C": {"log10_of_the_rate_per_s": {"ωB97M-V": -12.4, "PBE0-D3(BJ)": -11.3, "r²SCAN-D4": -10.8, "ωB97M(2)": -13.2, "CCSD(T)": -13.3}, "spread_across_methods_in_powers_of_ten": 2.5, "in_ωB97M-V": {"set_by": "the products' parting", "ΔH_kJ_per_mol": 390, "log10_of_the_prefactor_of_exp(−ΔH/RT)_per_s": 17.8}}}, "species": [{"species": "SnH3(OSiMe3)", "name": "trihydrido(trimethylsiloxo)tin", "formula": "C3H12OSiSn", "spin": "singlet", "starts_relaxed": {"by the learned potential": 24, "by DFT, until clearly higher": 3}, "in_PBE0-D3(BJ)": {"bonds_to_the_centre": [{"ligand": "H", "count": 3, "distances_Å": {"Sn–H": 1.71}, "bond_order": 0.92, "relaxed_force_constant_N_per_m": 219, "ligand's_intrinsic_charge_e": -0.16}, {"ligand": "OSiMe3", "count": 1, "distances_Å": {"Sn–O": 1.957}, "bond_order": 0.72, "relaxed_force_constant_N_per_m": 325, "ligand's_intrinsic_charge_e": -0.51}], "angles_degrees": {"H–Sn–H": [112, 113], "H–Sn–O": [105, 107, 108]}, "centre's_charge_e": {"intrinsic": 0.95, "Bader": 1.7}, "dipole_moment_D": 1.17, "highest_filled_level_eV": -7.69, "orbital_gap_eV": 7.16, "zero_point_energy_kJ_per_mol": 354.7, "entropy_at_298_K_J_per_mol_K": 452, "strongest_harmonic_infrared_bands_[cm⁻¹,km/mol]": [[695, 356], [855, 223], [979, 483], [1942, 242], [1968, 136]], "atoms_Å": "Sn 0.000 0.000 0.000; H 0.190 -0.804 -1.497; H -1.624 0.059 0.507; H 1.039 -0.634 1.198; C 3.296 1.515 -0.866; Si 1.778 2.609 -0.986; C 1.391 2.925 -2.788; C 2.080 4.225 -0.102; O 0.500 1.874 -0.264; H 4.166 2.003 -1.312; H 3.151 0.567 -1.392; H 3.540 1.288 0.175; H 1.206 1.990 -3.322; H 0.501 3.550 -2.889; H 2.219 3.436 -3.286; H 2.322 4.055 0.949; H 1.190 4.857 -0.143; H 2.907 4.776 -0.556"}}, {"species": "SnH3", "name": "tin trihydride", "formula": "H3Sn", "spin": "doublet", "⟨S²⟩_in_ωB97M-V": 0.751, "starts_relaxed": {"by the learned potential": 16, "by DFT, until clearly higher": 3}, "in_PBE0-D3(BJ)": {"bonds_to_the_centre": [{"ligand": "H", "count": 3, "distances_Å": {"Sn–H": 1.716}, "bond_order": 0.96, "relaxed_force_constant_N_per_m": 209, "ligand's_intrinsic_charge_e": -0.13}], "angles_degrees": {"H–Sn–H": [110]}, "centre's_charge_e": {"intrinsic": 0.38, "Bader": 1.01}, "centre's_intrinsic_spin_population": 0.93, "dipole_moment_D": 0.27, "highest_filled_level_eV": -6.13, "orbital_gap_eV": 3.09, "zero_point_energy_kJ_per_mol": 46.1, "entropy_at_298_K_J_per_mol_K": 240, "strongest_harmonic_infrared_bands_[cm⁻¹,km/mol]": [[632, 93], [697, 132], [1870, 29], [1907, 440]], "atoms_Å": "Sn 0.000 0.000 0.000; H 1.246 -0.914 -0.747; H 0.474 1.646 0.113; H -0.314 -0.622 1.568"}}, {"species": "OSiMe3", "name": "trimethylsiloxyl radical", "formula": "C3H9OSi", "smiles": "C[Si](C)(C)[O]", "spin": "doublet", "⟨S²⟩_in_ωB97M-V": 0.754}], "run_times": ["search over shapes, conformers and spins, with the learned potential OrbMol-v2, 3 runs (4 to 18 atoms): 18 to 114 s each on 4 vCPUs (AMD EPYC).", "PBE0-D3(BJ) relaxations and vibrations, in the DFT code (18 atoms): 312 s on 8 vCPUs (AMD EPYC).", "single points in four functionals, with PBE0's charges and bond orders, in the DFT code (18 atoms): 120 s on 8 vCPUs (AMD EPYC).", "PBE0-D3(BJ) relaxations and vibrations, in the DFT code, 2 runs (4 to 14 atoms): 40 to 65 s each on 4 vCPUs (AMD EPYC).", "single points in four functionals, with PBE0's charges and bond orders, in the DFT code, 2 runs (4 to 14 atoms): 15 to 90 s each on 4 vCPUs (AMD EPYC).", "PBE0 single points without and with spin–orbit coupling, in the DFT code (18 atoms): 15 s on 8 vCPUs (AMD EPYC).", "CCSD(T) in a triple-zeta basis, and MP2 in a quadruple-zeta one, in the DFT code, 2 runs (14 to 18 atoms): 172 to 268 s each on 16 vCPUs (AMD EPYC).", "PBE0 single points without and with spin–orbit coupling, in the DFT code, 2 runs (4 to 14 atoms): 5 to 49 s each on 4 vCPUs (AMD EPYC).", "CCSD(T) in a triple-zeta basis, and MP2 in a quadruple-zeta one, in the DFT code (4 atoms): 10 s on 4 vCPUs (AMD EPYC).", "PBE0-D3(BJ) single points of the two unrelaxed fragments, in the DFT code (14 atoms): 9 s on 4 vCPUs (AMD EPYC)."]}